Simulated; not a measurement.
{"formula": "CsPt(PO4)2", "space_group": "R-3", "property": "Bader charges", "method": {"name": "r²SCAN, with Bader's analysis of the density", "program": "our DFT code", "known_error": "In our tests on over 100 crystals, our DFT code's and VASP's mean charges of an element differed by 0.01 e in the median, and by about 0.3 e at most, in perchlorates, where our DFT code's match a calculation with all the electrons."}, "notes": ["Sites are numbered by element in the order of the structure's list, and are given only where an element's atoms differ by 0.05 e or more.", "A Bader charge is not an oxidation state: in a salt it's usually smaller, and in an alloy it also counts how the atoms share the space.", "Our own script averages the atoms' charges, and gives any maximum of the density on a bond between two like atoms of a non-metal or metalloid to those atoms.", "Electrons between the atoms, as in an electride, count as an atom's unless the density has a maximum there.", "The values leave out spin–orbit coupling.", "The remaining notes are on the crystal's structure and ground state.", "Without a U, r²SCAN can turn an insulating oxide or halide with moments into a metal.", "r²SCAN can give a metal moments that are too large, or that the real one lacks, and can choose the wrong order."], "caution": "The crystal's structure or ground state is in some doubt; see the notes after the results.", "values": {"mean_charges_e": {"Cs": 0.92, "Pt": 1.98, "P": 3.86, "O": -1.33}, "charges_of_unlike_sites_e": {"O1": -1.47, "O2": -1.28}, "mean_basin_volumes_Å3": {"Cs": 37.4, "Pt": 11.5, "P": 2.9, "O": 15.3}}, "structure": {"cell": {"a": 4.789, "c": 27.571}, "sites": [["Cs", "3a", 0, 0, 0], ["Pt", "3b", 0, 0, 0.5], ["P", "6c", 0, 0, 0.2276], ["O", "6c", 0, 0, 0.2818], ["O", "18f", 0.017, 0.3712, 0.8751]], "relaxed_in": "r²SCAN", "starting_structure": "a calculated one from the Alexandria database"}, "ground_state": {"method": "r²SCAN", "program": "our DFT code", "energy_above_hull_meV_per_atom": 59, "magnetic_order": "ferromagnetic", "kind_of_order_is_decided_in_this_method": false}, "notes_on_the_results": {"notes": ["The basins leave out 3% of the cell, where the density is under 0.001 electrons per bohr³.", "The remaining notes are on the crystal's structure and ground state.", "The magnetic order is undecided, since the lowest states are too close to rank with confidence.", "The Pt ions lie on a symmetry axis and, by a rough count from the net moment, may have their d level partly filled. Uniform strains that split it led to no clearly lower state, but no run started from a Jahn–Teller distortion that alternates from ion to ion. So r²SCAN could have missed a gap that needs such a distortion, or an order of the orbitals or charges.", "The ground state's Fermi level lies about 0.4 eV below a gap of about 2.4 eV, with 1 hole between them for every 12 atoms.", "Spin–orbit coupling takes the ground state's density of states at the Fermi level from 0.28 to 0.16 per eV per atom.", "Spin–orbit coupling takes the ground state's largest spin moment from 0.23 to 0.15 μB."]}, "run_times": {"this_property": ["Our DFT code, r²SCAN single point with Bader charges (12 atoms, 578 k-points, spin-polarised): 43 s on 16 vCPUs (Intel Xeon)."]}}